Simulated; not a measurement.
{"formula": "CaBi2O(PO4)2", "space_group": "Pnma", "property": "effective masses", "method": {"name": "r²SCAN without spin–orbit coupling or phonons, as the bare bands' conductivity masses, averaged over each edge's carriers at 300 K", "program": "The DFT code and BoltzTraP2 26.3.1", "known_error": "Without spin–orbit coupling, masses in compounds of Tl, Pb, Bi, Po or At can be far off, and in our tests on two lead chalcogenides were about four times the measured ones or more."}, "notes": ["A carrier's mass is the harmonic mean over directions.", "The distance to the next band is the least at one k-point, among the states within 0.1 eV of the edge.", "Spin–orbit coupling on its heavy atoms can change the masses markedly.", "Values are capped at 50 mₑ. A heavier mass is only rough, and the interpolation's noise can make it far too light.", "Coordinates of k are in the reciprocal axes of the conventional cell.", "The remaining notes are on the crystal's structure and ground state.", "With spin–orbit coupling a gap in r²SCAN is usually too narrow, so it needn't be nearer the real one than the gap without."], "caution": "The crystal's structure or ground state is in some doubt; see the notes after the results.", "structure": {"cell": {"a": 15.967, "b": 7.074, "c": 7.006}, "sites": [["Ca", "4c", 0.2208, 0.25, 0.0738], ["Bi", "4a", 0, 0, 0], ["Bi", "4c", 0.1156, 0.25, 0.592], ["P", "4c", 0.3056, 0.25, 0.5775], ["P", "4c", 0.4167, 0.25, 0.0896], ["O", "4c", 0.0811, 0.25, 0.8887], ["O", "4c", 0.243, 0.25, 0.7483], ["O", "4c", 0.2497, 0.25, 0.3992], ["O", "4c", 0.4678, 0.25, 0.9061], ["O", "4c", 0.4807, 0.25, 0.2628], ["O", "8d", 0.1414, 0.5677, 0.0877], ["O", "8d", 0.141, 0.577, 0.6046]], "relaxed_in": "r²SCAN", "starting_structure": "a calculated one from the Materials Project"}, "values": {"electron_mass_mₑ": 1.7, "electron_masses_by_direction_mₑ": {"along b": 0.92, "along c": 1.4, "along a": "over 50"}, "electron_density_of_states_mass_mₑ": 3.2, "effective_density_of_conduction_states_at_300_K_per_cm3": 1.4e+20, "conduction_bottom_at": "zone-boundary point k = (0.5, 0, 0.5)", "distance_to_the_next_conduction_band_eV": 0.0, "hole_mass_mₑ": 3.0, "hole_masses_by_direction_mₑ": {"along b": 1.1, "along a": 12, "along c": "over 50"}, "hole_density_of_states_mass_mₑ": 4.8, "effective_density_of_valence_states_at_300_K_per_cm3": 2.6e+20, "valence_top_at": "Γ", "distance_to_the_next_valence_band_eV": 0.0}, "ground_state": {"method": "r²SCAN", "program": "dft", "energy_above_hull_meV_per_atom": 70, "magnetic_order": "none"}, "notes_on_the_results": {"notes": ["Electrons, whose edge lies at the zone-boundary point k = (0.5, 0, 0.5): 0.92 mₑ along b, 1.45 along c and 480 along a, with a harmonic mean of 1.69. Their density-of-states mass, with all bands and valleys, is 3.17 mₑ. Two bands meet at the edge, to within 5 meV.", "Holes, whose edge lies at Γ: 1.10 mₑ along b, 12.3 along a and 52 along c, with a harmonic mean of 2.97. Their density-of-states mass, with all bands and valleys, is 4.75 mₑ. At the edge's own wavevector, the next band lies 0.07 eV lower. Among the states within 0.1 eV of the edge, that vertical distance falls to zero.", "The remaining notes are on the crystal's structure and ground state.", "The ground state's band edges weren't searched for again with spin–orbit coupling, so its gap with that may be too wide.", "Without spin–orbit coupling, a wide gap in r²SCAN of an oxide of Bi is typically within about 10% of the measured edge of absorption."]}, "run_times": {"this_property": ["r²SCAN single point with band energies, 6 runs (56 atoms, 18 k-points): from 23 s (bands at 1 k-point) to 4.6 min (bands at 320 k-points) on 16 vCPUs, summing to 12 min.", "BoltzTraP2, band interpolation and Boltzmann transport (56 atoms, 10 bands, 341 irreducible k-points): 4 s on 4 vCPUs (AMD EPYC).", "Together these used 3.2 vCPU-hours."]}}